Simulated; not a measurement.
{"series": "A molecule parts over two of the surface's atoms (the etchant: HF; the surface: fluorinated monoclinic ZrO₂(-111), with 18.0 F per nm²; the site: 1; the cation's halogens: F₅; the atoms to which its halves are drawn: Zr and O)", "what_changes": "the proton's relay", "about": "These values are gathered from the members' own records, and the series may have further members that aren't given here. A pair of members is compared in the methods that have both. The methods disagree on it if two put it in opposite orders, each by more than any stated margin, and it's otherwise too close to tell if one is within that margin. Signs are counted likewise. A percentage is null where the mean size is within the margin. Agreement between methods doesn't show that they're right.", "quantities": [{"quantity": "the adsorption energy, in eV", "methods_and_checks": ["Plane-wave PAW DFT on slabs in VASP 6.6.1, with no zero-point terms. A learned potential proposed the structures, r²SCAN+rVV10 converged them, and any other method is a single point on those. This sort of step hasn't been checked against measurements. Where 17 saddles from the same search were set against experiments, mostly for small molecules on silicon and metals, r²SCAN+rVV10's energy from the gas was off by 0.38 eV on average (70% of their mean size), and too low in 16. These checks, and any counts of repeated searches, are from calculations in our DFT code, another code. The quickest 26 of 28 steps that were searched afresh in both codes had the same sort of outcome, though in one a search found only a part of the path. Their r²SCAN+rVV10 barriers and other energies differed by a mean 0.018 eV (under 2%), and by at most 0.05 eV but for two reaction energies (0.13 and 0.28 eV), whose searches probably found different products. The other 2 weren't compared. RPBE has no dispersion term, so can put a state that dispersion binds, as it does a large adsorbed molecule, far too high. The methods' agreement is therefore also counted without it."], "members": [{"member": "HF", "note": "Its own record lists a doubt. Its path starts after some of the surface's atoms have changed their bonds, whose barrier wasn't calculated.", "r²SCAN+rVV10": -1.59, "HSE06-D3(BJ)": -1.35, "rev-vdW-DF2": -1.25, "RPBE": 0.02}, {"member": "none", "note": "Its own record lists a doubt. Its path also pulls a cation from its site.", "r²SCAN+rVV10": -0.79, "HSE06-D3(BJ)": -0.67, "rev-vdW-DF2": -0.62, "RPBE": 0.01}], "agreement": {"margin": 0.03, "all methods but RPBE": {"on_each_member's_sign": {"agree": 2, "disagree": 0}, "on_each_pair's_order": {"agree": 1, "disagree": 0}}, "all methods": {"on_each_member's_sign": {"agree": 0, "disagree": 0, "too_close_to_tell": 2}, "on_each_pair's_order": {"agree": 0, "disagree": 0, "too_close_to_tell": 1}}, "HSE06-D3(BJ) against r²SCAN+rVV10": {"on_each_member's_sign": {"agree": 2, "disagree": 0}, "on_each_pair's_order": {"agree": 1, "disagree": 0}, "mean_difference": 0.18, "mean_absolute_difference_as_percent_of_the_mean_size": 15.1, "mean_absolute_difference_in_changes_between_members_as_percent_of_their_mean_size": 15.0}, "rev-vdW-DF2 against r²SCAN+rVV10": {"on_each_member's_sign": {"agree": 2, "disagree": 0}, "on_each_pair's_order": {"agree": 1, "disagree": 0}, "mean_difference": 0.255, "mean_absolute_difference_as_percent_of_the_mean_size": 21.4, "mean_absolute_difference_in_changes_between_members_as_percent_of_their_mean_size": 21.3}, "RPBE against r²SCAN+rVV10": {"on_each_member's_sign": {"agree": 0, "disagree": 0, "too_close_to_tell": 2}, "on_each_pair's_order": {"agree": 0, "disagree": 0, "too_close_to_tell": 1}, "mean_difference": 1.21, "mean_absolute_difference_as_percent_of_the_mean_size": 101.3, "mean_absolute_difference_in_changes_between_members_as_percent_of_their_mean_size": 101.2}}}]}